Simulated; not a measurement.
{"formula": "Fe5Si2B", "space_group": "I4/mcm", "property": "surface energy and work function", "of": {"face": "(1 1 0)", "termination": "half a plane of Fe2Si2, with 2 Fe at 1.37 Å beneath it as cut"}, "method": {"name": "r²SCAN on a slab", "program": "dft", "known_error": "In our r²SCAN tests on four faces of Fe and Ni, work functions were 0.25 to 1.0 eV too low, and Fe's mean surface energy matched measurement; other magnets' are untested."}, "notes": ["The slab was started in the crystal's magnetic order, and no other was tried at the face.", "The surface stress is rough: in our test on one face of a metal, it went from 0.8 to 1.9 N/m with the mesh and the thickness.", "The moments are sizes, for each element's outermost atoms, however deep those lie. Each is within a sphere whose radius is about 0.4 of its atom's shortest bond, so a change in that bond at the face changes the value by that alone.", "The cut leaves half of one plane on each side, and a face that ends in a whole plane can have very different values.", "The cut breaks 44.1 Fe–Fe (2.20 to 2.84 Å) and 44.1 Fe–Si (2.30 to 2.60 Å) bonds per nm², for the two new faces together.", "The slab is bare and stoichiometric. A learned potential (PET-OMat) chose its cut and starting positions, from which r²SCAN relaxed it. A reconstruction may have been missed, and no other thickness was tried.", "The remaining notes are on the crystal's structure and ground state.", "r²SCAN puts the magnetic metals Cr, Fe and Co too low in energy beside many of their compounds, so one that has been made can seem unstable, most of all where that element is among its competing phases.", "r²SCAN can give a metal moments that are too large, or that the real one lacks, and can choose the wrong order."], "structure": {"cell": {"a": 8.72, "c": 4.414}, "sites": [["Fe", "4b", 0, 0.5, 0.25], ["Fe", "16k", 0.0692, 0.2092, 0], ["Si", "8h", 0.1692, 0.6692, 0], ["B", "4a", 0, 0, 0.25]], "relaxed_in": "r²SCAN", "starting_structure": "a calculated one from the Materials Project", "slab": {"atoms": 32, "thickness_A": 12.3, "surface_cell": {"a": 4.41, "b": 6.55, "gamma": 70.3}}}, "values": {"surface_energy_J_per_m2": 2.39, "work_function_eV": 4.54, "tensile_surface_stress_averaged_over_directions_N_per_m": 3.2, "outer_atoms_move_out_from_slab_middle_A": {"Si": 0.03, "Fe": -0.42}, "moment_within_spheres_of_topmost_atoms_μB": {"Fe": 2.94}, "their_moment_within_spheres_in_the_crystal_μB": {"Fe": 2.34}}, "ground_state": {"method": "r²SCAN", "program": "dft", "energy_above_hull_meV_per_atom": 46, "magnetic_order": "antiferromagnetic"}, "notes_on_the_results": {"notes": ["Another cut of this face gives 2.39 J/m², as the mean of its two sides."]}, "run_times": {"this_property": ["The learned potential PET-OMat, first guess at the structure, which DFT may not use (32 atoms): 8 s on 4 vCPUs (Intel Xeon).", "The learned potential PET-OMat, screening and relaxations of candidate slabs, 3 runs (at most 96 atoms): from 75 s (1 face) to 3.8 min (5 faces) on 16 vCPUs, summing to 6.8 min.", "r²SCAN relaxation in a fixed cell, 4 runs (spin-polarised, cell with vacuum): from 16 min (32 atoms, 54 k-points, 7 steps) to 2.1 h (96 atoms, 18 k-points, 13 steps) on 16 vCPUs, summing to 4.2 h.", "r²SCAN single point, 4 runs (spin-polarised): from 5.2 min (32 atoms, 780 k-points) to 42 min (96 atoms, 45 k-points, cell with vacuum) on 32 vCPUs (AMD EPYC), summing to 74 min.", "r²SCAN single point, 4 runs (32 atoms, spin-polarised): from 4.0 min (117 k-points, cell with vacuum) to 10 min (702 k-points) on 16 vCPUs, summing to 30 min.", "Together these used 116 vCPU-hours.", "These runs were for 4 cuts of its faces together."]}}